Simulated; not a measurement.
{"formula": "SrNdIO6", "space_group": "P-31c", "property": "effective masses", "method": {"name": "r²SCAN without spin–orbit coupling or phonons, as the bare bands' conductivity masses, averaged over each edge's carriers at 300 K", "program": "Our DFT code and BoltzTraP2 26.3.1"}, "notes": ["A carrier's mass is the harmonic mean over directions.", "The distance to the next band is the least at one k-point, among the states within 0.1 eV of the edge.", "Real 4f levels, which are left out, can lie within the gap, and then take the place of a band edge.", "The remaining notes are on the crystal's structure and ground state.", "Nd is calculated as trivalent, with its 4f electrons held in the core, so their moment and levels are left out. Its PAW file is pslibrary's, regenerated with an added f projector that was set by agreement with VASP.", "The gap in r²SCAN is usually too narrow, but the 4f levels that are left out, above all Pr's and Tb's, can really lie inside a wide gap, and make the real one narrower still.", "The ground state's values with spin–orbit coupling are our DFT code's without it, plus the changes that VASP finds in r²SCAN, since our DFT code can't add it with our PAW files that hold 4f electrons in the core."], "caution": "Some of these results are doubtful; see the notes after them.", "structure": {"cell": {"a": 5.799, "c": 9.709}, "sites": [["Sr", "2b", 0, 0, 0], ["Nd", "2c", "1/3", "2/3", 0.25], ["I", "2d", "2/3", "1/3", 0.25], ["O", "12i", 0.0628, 0.4008, 0.6402]], "relaxed_in": "r²SCAN", "starting_structure": "a calculated one from the Alexandria database"}, "values": {"electron_mass_mₑ": 0.72, "electron_masses_by_direction_mₑ": {"in the ab plane": 0.68, "along c": 0.81}, "electron_density_of_states_mass_mₑ": 0.68, "effective_density_of_conduction_states_at_300_K_per_cm3": 1.4e+19, "conduction_bottom_at": "Γ", "distance_to_the_next_conduction_band_eV": 0.42, "hole_mass_mₑ": 7.1, "hole_masses_by_direction_mₑ": {"in the ab plane": 7.2, "along c": 7.0}, "hole_density_of_states_mass_mₑ": 13, "effective_density_of_valence_states_at_300_K_per_cm3": 1.1e+21, "valence_top_at": "Γ", "distance_to_the_next_valence_band_eV": 0.0}, "ground_state": {"method": "r²SCAN", "program": "our DFT code", "energy_above_hull_meV_per_atom": 64, "magnetic_order_without_4f_moments": "none"}, "notes_on_the_results": {"on_the_method": {"known_error": "We have no test on bands as narrow as its holes', whose masses depend strongly on the functional, and whose real carriers often hop as small polarons."}}, "run_times": {"this_property": ["Our DFT code, r²SCAN single point with band energies, 2 runs (18 atoms, 48 k-points): 26 s (bands at 32 k-points) and 27 s (bands at 27 k-points) on 4 vCPUs (Intel Xeon).", "Our DFT code, r²SCAN single point with band energies, 3 runs (18 atoms, 48 k-points): from 10 s (bands at 177 k-points) to 29 s (bands at 320 k-points) on 16 vCPUs (Intel Xeon), summing to 59 s.", "BoltzTraP2, band interpolation and Boltzmann transport (18 atoms, 8 bands, 204 irreducible k-points): 5 s on 4 vCPUs (AMD EPYC).", "Together these used 20 vCPU-minutes."]}}